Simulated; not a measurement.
{"formula": "MgSnSiO5", "space_group": "C2/c", "property": "lattice thermal conductivity", "of": {"temperature_K": 300}, "method": {"name": "harmonic phonons by finite displacements in r²SCAN", "program": "Our DFT code for the forces and phonopy 4.13 for the interpolation, with our own scripts for the force constants and sums", "known_error": "In our tests of r²SCAN, 11 of 136 crystals with a measured structure had an imaginary mode, and in 7 crystals whose lowest mode was at 20i to 73i cm⁻¹, VASP's lay within 9 cm⁻¹ of it."}, "notes": ["Wavevectors q are in the reciprocal axes of the conventional cell. After ≡ comes the shortest equivalent one.", "The values leave out spin–orbit coupling.", "The remaining notes are on the crystal's structure and ground state.", "The gap in r²SCAN is typically 20 to 30% too narrow, by our tests."], "caution": "Some of these results are doubtful; see the notes after them.", "values": {"conductivity_W_per_m_K": null}, "structure": {"cell": {"a": 6.547, "b": 8.45, "c": 7.184, "beta": 113.54}, "sites": [["Mg", "4e", 0, 0.3377, 0.25], ["Sn", "4a", 0, 0, 0], ["Si", "4e", 0, 0.6755, 0.25], ["O", "4e", 0, 0.1038, 0.25], ["O", "8f", 0.1272, 0.2118, 0.6455], ["O", "8f", 0.1662, 0.4491, 0.9145]], "relaxed_in": "r²SCAN", "starting_structure": "a calculated one from the Alexandria database"}, "ground_state": {"method": "r²SCAN", "program": "our DFT code", "energy_above_hull_meV_per_atom": 89, "magnetic_order": "none"}, "notes_on_the_results": {"notes": ["No conductivity was calculated, since the Boltzmann equation needs every phonon to be real.", "There are imaginary modes at 5 of the 6 wavevectors that were calculated. The lowest calculated mode is 101i cm⁻¹ at the zone-boundary point q = (1, 0, 0) ≡ (0, 1, 0). It has 58% of its kinetic energy on Mg and 34% on O, and moves the atoms mostly along c. Mg moves furthest. So the crystal would distort at 0 K, unless zero-point motion prevents it. Heat can make such a structure stable, which harmonic phonons can't show."]}, "run_times": {"this_property": ["Our DFT code, r²SCAN single point, 31 runs (16 atoms, 64 k-points): 16 to 21 s each on 4 vCPUs (Intel Xeon), summing to 10 min.", "Our DFT code, r²SCAN single point, 92 runs (32 atoms, 32 k-points): 10 to 29 s each on 16 vCPUs (Intel Xeon), summing to 24 min.", "Our DFT code, r²SCAN DFPT permittivity and Born charges with their ground state (16 atoms, 48 k-points, further k-points of its own for the field's response): 21 s on 16 vCPUs (Intel Xeon).", "phonopy, phonon spectrum and thermal properties from given force constants (16 atoms): 7 s on 4 vCPUs (AMD EPYC).", "phonopy, phonon density of states from given force constants (16 atoms): 3 s on 4 vCPUs (AMD EPYC).", "Together these used 7.2 vCPU-hours."]}}